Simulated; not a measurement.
{"formula": "MnCu3", "space_group": "I4/mmm", "property": "relaxed structure and formation energy", "method": {"name": "r²SCAN", "program": "dft", "known_error": "On magnetic metals in our tests, it missed measured formation enthalpies by 0.08 eV per atom and volumes by 2% on average. Its competing phases and elements may have used one too. Put on one zero, their energies agreed within 0.13 meV per atom in nine of ten, but about one magnetic run in fifty ended in another state."}, "notes": ["A learned potential took the relaxation's first steps, and DFT finished it. No distortion of lower symmetry was looked for, except any that an order of spins or orbitals brings, so the crystal may be unstable against one.", "The hull is built from a list of measured and predicted phases of these elements, in the same method. Most of those were relaxed by a learned potential and then loosely by DFT, which in a few left the potential's cell as it was.", "In our tests the cohesive energies of 22 transition metals missed by 0.4 eV per atom on average, and a compound carries its elements' errors in proportion.", "The states at the Fermi level are averaged over about 0.1 eV.", "A label such as Cu1 counts that element's sites, in the structure's order.", "The formation energy is relative to antiferromagnetic δ-Mn (lower in r²SCAN than its usual form) and fcc Cu.", "r²SCAN can give a metal moments that are too large, or that the real one lacks, and can choose the wrong order."], "values": {"formation_energy_eV_per_atom": -0.033, "energy_above_hull_meV_per_atom": 12, "cohesive_energy_eV_per_atom": 3.76, "band_gap_eV": 0.0, "states_at_fermi_level_per_eV_per_atom": 0.31, "unenhanced_sommerfeld_coefficient_mJ_per_K2_per_mol_of_atoms": 0.73, "density_g_per_cm3": 8.32, "volume_Å3_per_atom": 12.25, "magnetic_order": "ferromagnetic", "kind_of_order_is_decided_in_this_method": true, "net_moment_μB_per_formula_unit": 4.12, "dimensions_of_bonding": 3, "is_polar": false, "nearest_neighbours_Å": {"Cu–Cu": 2.57, "Mn–Cu": 2.57}, "neighbours": {"Mn": "12 Cu (4 at 2.57 and 8 at 2.59 Å) [cuboctahedron]", "Cu1": "4 Mn at 2.57 Å and 8 Cu at 2.59 Å [cuboctahedron]", "Cu2": "8 Cu (4 at 2.57 and 4 at 2.59 Å) and 4 Mn at 2.59 Å [cuboctahedron]"}, "shortest_distances_of_other_pairs_Å": {"Mn–Mn": 3.64}, "lowest_mixture_of_other_formulas": [{"formula": "MnCu4", "space_group": "I4/m", "share_of_atoms": 0.893, "formation_energy_eV_per_atom": -0.036, "structure_is_by_analogy": true}, {"formula": "Mn2Cu", "space_group": "I4/mmm", "share_of_atoms": 0.107, "formation_energy_eV_per_atom": -0.118, "structure_is_from": "our own calculations"}], "energy_above_that_mixture_meV_per_atom": 12}, "structure": {"cell": {"a": 3.641, "c": 7.394}, "sites": [["Mn", "2a", 0, 0, 0], ["Cu", "2b", 0, 0, 0.5], ["Cu", "4d", 0, 0.5, 0.25]], "relaxed_in": "r²SCAN", "before_relaxation": {"source": "a calculated one from the Alexandria database", "space_group": "I4/mmm", "cell": {"a": 3.677, "c": 7.394}, "sites": [["Mn", "2a", 0, 0, 0], ["Cu", "2b", 0, 0, 0.5], ["Cu", "4d", 0, 0.5, 0.25]]}}, "notes_on_the_results": {"notes": ["Another structure of this formula, one from the Materials Project in space group P6_3/mmc, lies 23 meV per atom above the crystal."]}, "run_times": {"relaxation_and_ground_state": ["The learned potential PET-OMat, first guess at the structure, which DFT may not use (4 atoms): 10 s on 4 vCPUs (AMD EPYC).", "r²SCAN single point, 7 runs (spin-polarised): from 6 s (4 atoms, 200 k-points) to 19 s (16 atoms, 243 k-points, light settings) on 4 vCPUs (AMD EPYC), summing to 77 s.", "r²SCAN single point, 6 runs (spin-polarised): from 8 s (8 atoms, 512 k-points, light settings) to 40 s (16 atoms, 480 k-points) on 16 vCPUs (AMD EPYC), summing to 1.9 min.", "r²SCAN relaxation (4 atoms, 800 k-points, spin-polarised, 6 steps): 14 s on 4 vCPUs (AMD EPYC).", "r²SCAN relaxation, 5 runs (spin-polarised): from 14 s (4 atoms, 4,500 k-points, 5 steps) to 59 s (16 atoms, 480 k-points, 5 steps) on 16 vCPUs (AMD EPYC), summing to 2.5 min.", "r²SCAN single point with band energies (4 atoms, 4,500 k-points, bands at 336 k-points, spin-polarised): 11 s on 16 vCPUs (AMD EPYC).", "Together these used 79 vCPU-minutes."]}}